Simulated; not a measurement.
{"material": "amorphous In₂O₃", "defect": "interstitial H", "method": "These results are calculated by density functional theory, in the hybrid HSE06 unless a key names another functional. The film is modelled by 6 periodic cells, with no surface, which were chosen from 8 for a low energy and a wide gap. First the learned potential PET-MAD-S 1.6 quenched them from the melt at about 60 K/ps, with springs to keep hot anions from pairing. r²SCAN then aged each by keeping whichever of over 100 local disturbances lowered it, and r²SCAN+rVV10 relaxed it to zero stress. Plain r²SCAN then relaxed its atoms once more. Each site is a random hollow of a cell. The film only relaxes about the defect, and isn't melted or annealed with it, so an impurity that was there during growth may be bonded otherwise. The search can move the defect by a bond or more, and to another place at each charge. Our plane-wave PAW DFT code relaxed each charge at fixed volume and spin, first in r²SCAN (500 eV) from distorted starts and from the neighbouring charges' structures, and then in HSE06 (450 eV) from the best of those, at the k-point (¼, ¼, ¼), with Γ too for the band edges. Spin–orbit coupling and zero-point motion are left out. Charged cells have Kumagai and Oba's correction, and vertical levels that of Gake et al., both in our own code, with the film's dielectric constants from perturbation theory in r²SCAN, at Γ in one to three of its cells.", "known_error": "In our tests, mostly on vacancies, H and main-group guests in oxides and nitrides, a site's thermodynamic level in HSE06 moved by 0.05 eV in VASP at the same structures (root mean square), by 0.2 in a cell four times as large, and by 0.2 with 60% more starts, which moved a mean of six sites by 0.1. Most hardly moved, and a few by 1 eV or more. Those starts moved HSE06's vertical levels by 0.4 eV, and formation energies in both HSE06 and r²SCAN by 0.2, apart from two sites in Si₃N₄. Where we compared them, HSE06's gaps of such cells lay from about 1.5 eV under measured ones (SiO₂ and AlN) to about 1 over (Nb₂O₅), so whether a level near an edge is in a real film's gap isn't settled.", "check_against_measurements": "In HSE06, eleven vertical levels in amorphous oxides were 0.9 eV from measured absorption, photoemission and detrapping energies (root mean square), which misses our bar of 0.6, though an absorption also has the attraction that these leave out. The error in a change was 1.2 eV, against 2.1 for predicting none. HSE06's thermodynamic levels in two silicate glasses failed against redox potentials in melts: under 80% of pairs were in order, and changes were worse than predicting none. A melt compensates each charge and these cells don't, and the errors follow the defect's charge, by about 1 eV for each unit.", "definitions": "A level is the Fermi level at which two relaxed charges are equal in energy, whatever barrier lies between them. A vertical level keeps the atoms of its first charge, and has no attraction between electron and hole. Each method's edges are its own highest filled and lowest empty levels of the same cell with nothing added. They can be tail states, and they and the film's own traps can lie on the miscoordinated atoms that a fast quench leaves. U is the level at which a charge gains an electron less that at which it loses one. It is given only at sites where every carrier is on or beside the defect, so its mean needn't be the difference of the mean levels. A carrier counts as spread if under about half of it lies in a sphere of 15 atoms' volume. So small a cell can't hold a shallow, hydrogen-like state. A state with no unpaired electron is spin-restricted. Each method has its own state of each charge, which is the lowest that it found, except that one with a spread carrier has to be 0.7 eV lower to count, and one with a carrier trapped elsewhere 0.5 eV. Charges that weren't tried can be lower, as the film itself can trap further carriers. A bond is any contact within 0.45 Å of the covalent radii's sum that no third atom bridges at over 80°. Formation energies have the Fermi level at the method's own valence edge, and exchange atoms with H₂ molecules. They leave out what the glass itself gained, where undoing the defect shows a gain. An atom's spin or share is that in its Voronoi cell.", "charges_tried": ["+1", "0", "−1"], "site": "6 of 6", "place_angstrom": [9.66, 6.1, 8.61], "the_host_cells_atoms_by_number_of_bonds_in_r2scan": {"In": {"4": 2, "5": 14, "6": 26}, "O": {"3": 18, "4": 45}}, "structure_before_relaxing_made_from_the_r2scan_host": {"lattice_angstrom": [[11.259, -0.035, -0.654], [-0.027, 11.028, 0.091], [-0.638, 0.089, 11.024]], "positions_angstrom": {"In1": [0.72, 10.88, 9.2], "In2": [7.15, 8.45, 10.65], "In3": [4.49, 6.58, 10.65], "In4": [0.12, 1.04, 3.7], "In5": [6.17, 4.48, 4.5], "In6": [6.63, -0.08, 4.91], "In7": [7.61, 6.42, 7.94], "In8": [10.41, 7.83, 2.29], "In9": [1.18, 4.99, 9.66], "In10": [8.27, 10.17, 2.39], "In11": [10.81, 8.02, 9.07], "In12": [3.63, 9.6, 10.62], "In13": [7.71, 7.74, 4.87], "In14": [8.23, 2.53, 2.06], "In15": [1.79, 7.67, 4.61], "In16": [1.99, 6.27, 1.59], "In17": [2.97, 4.67, 5.1], "In18": [6.49, 0.82, 10.46], "In19": [0.87, 2.53, 6.79], "In20": [9.32, 2.75, 8.66], "In21": [5.06, 8.12, 2.64], "In22": [4.71, 7.29, 5.83], "In23": [-0.7, 5.95, 6.53], "In24": [1.87, 10.05, 2.02], "In25": [1.62, 2.41, 0.79], "In26": [3.01, 10.61, 6.04], "In27": [4.08, 4.63, 8.11], "In28": [4.63, 3.55, 1.15], "In29": [5.5, 9.62, 8.06], "In30": [9.04, 2.07, 5.19], "In31": [2.17, 7.76, 7.84], "In32": [10.31, 10.77, -0.1], "In33": [6.56, 4.09, 10.12], "In34": [7.63, 5.96, 1.83], "In35": [10.71, 9.65, 5.24], "In36": [3.25, 1.99, 3.69], "In37": [8.71, 10.1, 7.73], "In38": [10.16, 5.12, -0.29], "In39": [6.27, 1.98, 7.12], "In40": [0.11, 4.35, 3.65], "In41": [3.28, 1.84, 8.97], "In42": [5.28, 0.47, 1.94], "O43": [10.8, 5.76, 1.65], "O44": [1.98, 3.65, 8.28], "O45": [2.46, 2.71, 5.44], "O46": [6.4, 7.57, 1.16], "O47": [0.03, 9.66, 11.04], "O48": [4.36, 3.42, 9.99], "O49": [8.71, 8.06, 8.79], "O50": [2.01, 0.73, 7.52], "O51": [0.33, 6.61, 8.25], "O52": [1.97, 5.71, 3.6], "O53": [1.72, 1.25, 10.27], "O54": [8.78, 3.69, 0.42], "O55": [10.75, 9.52, 7.48], "O56": [9.86, 0.67, 8.89], "O57": [3.73, 7.26, 1.06], "O58": [8.85, 0.79, 0.81], "O59": [7.88, 0.71, 6.55], "O60": [6.47, 7.98, 6.83], "O61": [3.58, 1.78, 1.6], "O62": [7.17, 2.28, 9.05], "O63": [5.83, 5.66, 8.89], "O64": [2.01, 9.12, 9.42], "O65": [6.0, 6.63, 4.13], "O66": [10.35, 10.03, 3.13], "O67": [0.6, 0.63, 1.64], "O68": [1.29, 2.82, 2.88], "O69": [7.2, 10.22, 9.25], "O70": [0.07, 6.41, 10.91], "O71": [4.99, 0.82, 3.92], "O72": [8.54, 7.45, 2.99], "O73": [7.96, 0.91, 3.56], "O74": [4.39, 3.87, 3.46], "O75": [1.46, 9.16, 6.14], "O76": [-1.11, 3.02, 7.43], "O77": [10.92, 0.86, 5.14], "O78": [4.58, 0.19, 9.49], "O79": [11.7, 4.45, 5.03], "O80": [3.84, 8.84, 7.1], "O81": [8.66, 9.43, 5.66], "O82": [3.89, 9.91, 1.58], "O83": [-0.4, 3.61, 10.58], "O84": [6.63, 9.36, 3.66], "O85": [3.76, 8.4, 4.26], "O86": [5.19, 0.07, 6.49], "O87": [10.0, 2.68, 3.29], "O88": [10.95, 7.44, 4.43], "O89": [6.58, 10.27, 0.96], "O90": [7.65, 4.31, 3.07], "O91": [8.5, 6.41, -0.04], "O92": [9.36, 9.09, 0.81], "O93": [2.63, 6.5, 6.2], "O94": [7.21, 3.11, 5.65], "O95": [1.22, 8.18, 2.58], "O96": [2.67, 4.4, 0.62], "O97": [8.54, 6.17, 6.06], "O98": [4.43, 2.69, 7.41], "O99": [2.13, 0.1, 3.97], "O100": [5.13, 8.39, 9.74], "O101": [6.36, 2.08, 1.05], "O102": [3.0, 6.17, 9.16], "O103": [8.54, 4.75, 8.85], "O104": [4.83, 5.14, 6.11], "O105": [6.05, 4.98, 0.72], "H106": [9.66, 6.1, 8.61]}}, "gap_in_hse06_ev": 1.91, "gap_in_r2scan_ev": 0.88, "levels": [{"charges": "+1/0", "above_valence_edge_in_hse06_ev": null, "below_conduction_edge_in_hse06_ev": null, "notes_on_hse06": ["Here there is no value, as a carrier is spread over the cell at charge 0."]}, {"charges": "0/−1", "above_valence_edge_in_hse06_ev": null, "below_conduction_edge_in_hse06_ev": null, "notes_on_hse06": ["Here there is no value, as a carrier is spread over the cell at charge 0 and −1."]}], "states_in_hse06": [{"charge": "+1", "unpaired_electrons": 0, "carriers": "on or beside the defect", "lowest_of_the_charges_tried_at_fermi_levels": "throughout the gap", "formation_energy_in_hse06_ev": -2.99, "formation_energy_in_r2scan_ev": -2.1, "correction_included_in_hse06_ev": 0.1, "bonds_of_the_added_H": "O at 0.96 Å", "unpaired_electrons_tried_in_either_method": [0], "starts": {"HSE06": 1, "r²SCAN": 21}, "largest_force_ev_per_angstrom": 0.034, "relaxed_positions_of_atoms_that_moved_over_0.15_angstrom": {"In12": [3.79, 9.72, 10.6], "In17": [3.13, 4.75, 5.04], "In20": [9.21, 2.72, 9.01], "In23": [-0.68, 6.15, 6.53], "In24": [1.87, 9.92, 1.79], "In30": [8.98, 1.97, 5.09], "In33": [6.39, 4.02, 10.23], "O45": [2.37, 2.91, 5.4], "O54": [8.86, 3.49, 0.14], "O57": [3.7, 7.18, 1.19], "O64": [2.15, 9.19, 9.45], "O76": [-1.29, 2.84, 7.61], "O79": [11.25, 4.34, 5.14], "O99": [2.14, 0.17, 4.13], "O103": [8.88, 4.84, 8.71], "H106": [9.8, 3.75, 6.85]}}, {"charge": "0", "unpaired_electrons": 1, "carriers": "some spread over the cell", "bonds_of_the_added_H": "O at 0.97 Å", "atoms_with_most_spin": [{"atom": "In26", "spin": 0.02, "from_the_added_atom_angstrom": 6.3, "bonds": "O at 2.11, O at 2.19, O at 2.22, O at 2.23, O at 2.24 Å"}], "unpaired_electrons_tried_in_either_method": [1], "starts": {"HSE06": 2, "r²SCAN": 23}, "largest_force_ev_per_angstrom": 0.016, "relaxed_positions_of_atoms_that_moved_over_0.15_angstrom": {"In17": [3.12, 4.72, 5.03], "In20": [9.21, 2.71, 9.02], "In23": [-0.68, 6.14, 6.53], "In30": [8.98, 1.97, 5.09], "In33": [6.4, 4.02, 10.21], "O45": [2.39, 2.87, 5.4], "O54": [8.86, 3.49, 0.14], "O76": [-1.3, 2.85, 7.61], "O79": [11.29, 4.34, 5.13], "O103": [8.85, 4.82, 8.71], "H106": [9.76, 3.75, 6.86]}}, {"charge": "−1", "unpaired_electrons": 0, "carriers": "some spread over the cell", "bonds_of_the_added_H": "O at 0.97 Å", "unpaired_electrons_tried_in_either_method": [0], "starts": {"HSE06": 1, "r²SCAN": 14}, "largest_force_ev_per_angstrom": 0.026, "relaxed_positions_of_atoms_that_moved_over_0.15_angstrom": {"In17": [3.12, 4.72, 5.03], "In20": [9.21, 2.71, 9.02], "In23": [-0.68, 6.14, 6.53], "In33": [6.4, 4.02, 10.21], "O45": [2.4, 2.86, 5.41], "O54": [8.86, 3.5, 0.14], "O76": [-1.29, 2.85, 7.61], "O79": [11.3, 4.34, 5.14], "O103": [8.84, 4.82, 8.71], "H106": [9.78, 3.76, 6.86]}}]}